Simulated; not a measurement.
{"formula": "Th4Si2AsSe", "space_group": "I4/mmm", "property": "Bader charges", "method": {"name": "r²SCAN+rVV10, with Bader's analysis of the density", "program": "our DFT code", "known_error": "In our tests on over 100 crystals, our DFT code's and VASP's mean charges of an element differed by 0.01 e in the median, and by about 0.3 e at most, in perchlorates, where our DFT code's match a calculation with all the electrons."}, "notes": ["A Bader charge is not an oxidation state: in a salt it's usually smaller, and in an alloy it also counts how the atoms share the space.", "Our own script averages the atoms' charges, and gives any maximum of the density on a bond between two like atoms of a non-metal or metalloid to those atoms.", "Electrons between the atoms, as in an electride, count as an atom's unless the density has a maximum there.", "The values leave out spin–orbit coupling."], "values": {"mean_charges_e": {"Th": 1.75, "Si": -1.85, "As": -1.82, "Se": -1.49}, "mean_basin_volumes_Å3": {"Th": 24.2, "Si": 30.5, "As": 29.8, "Se": 28.4}}, "structure": {"cell": {"a": 6.002, "c": 11.989}, "sites": [["Th", "4c", 0, 0.5, 0], ["Th", "4e", 0, 0, 0.2468], ["Si", "4d", 0, 0.5, 0.25], ["As", "2a", 0, 0, 0], ["Se", "2b", 0, 0, 0.5]], "relaxed_in": "r²SCAN+rVV10", "starting_structure": "a calculated one from the Alexandria database"}, "ground_state": {"method": "r²SCAN+rVV10", "program": "our DFT code", "energy_above_hull_meV_per_atom": 7, "magnetic_order": "none"}, "run_times": {"this_property": ["Our DFT code, r²SCAN+rVV10 single point with Bader charges (8 atoms, 432 k-points): 35 s on 4 vCPUs (Intel Xeon)."]}}